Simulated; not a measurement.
{"formula": "YAg5", "space_group": "F-43m", "property": "electric field gradients and quadrupole couplings", "method": {"name": "r²SCAN", "program": "dft", "known_error": "In our tests on 74 crystals, 83 quadrupole couplings of various elements lay typically 10% from the measured ones, and within 25% four times in five, though small ones can be far off."}, "notes": ["The gradients are for atoms at rest. Vzz is the tensor's principal value of largest size. A site's number counts its element's sites in the structure's order."], "caution": "The crystal's structure or ground state is in some doubt; see the notes after the results.", "structure": {"cell": {"a": 7.758}, "sites": [["Y", "4a", 0, 0, 0], ["Ag", "4c", 0.25, 0.25, 0.25], ["Ag", "16e", 0.6245, 0.6245, 0.6245]], "relaxed_in": "r²SCAN", "starting_structure": "a calculated one from the Alexandria database"}, "values": {"sites": {"Y": {"Vzz_1e21_V_per_m2": 0.0}, "Ag1": {"Vzz_1e21_V_per_m2": 0.0}, "Ag2": {"Vzz_1e21_V_per_m2": -7.24, "asymmetry": 0.0, "Vzz_axis": "along ⟨111⟩"}}}, "ground_state": {"method": "r²SCAN", "program": "dft", "energy_above_hull_meV_per_atom": 30, "magnetic_order": "none"}, "notes_on_the_results": {"notes": ["By Löwdin's projections, Ag2's d orbitals hold 9.83 electrons, and dxy + dx²−y² − (dxz + dyz)/2 − dz² is −0.01, with z along the axis of Vzz. These counts move charge from anions to cations, so they compare only between sites with like neighbours, and to about 0.03 electron. A positive imbalance makes Vzz more positive, but uneven p orbitals, which aren't counted, often outweigh it.", "The remaining notes are on the crystal's structure and ground state.", "Learned potentials relaxed some other structures of this formula and put them higher, and DFT didn't calculate them, so one may still be lower."]}, "run_times": {"this_property": ["r²SCAN single point with electric field gradients, 2 runs (6 atoms): 14 s (12×12×12 k-mesh) and 24 s (15×15×15 k-mesh) on 4 vCPUs (AMD EPYC).", "r²SCAN single point (6 atoms, 9×9×9 k-mesh): 12 s on 4 vCPUs (AMD EPYC).", "Together these used 3.3 vCPU-minutes."]}}